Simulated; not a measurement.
{"formula": "C16H7CuN9", "space_group": "P-1", "property": "band gap and magnetic moments under pressure", "method": {"name": "r²SCAN+rVV10, from cells of slightly less and more volume with the shape and atoms relaxed, at 0 K", "program": "dft", "known_error": "In our tests of r²SCAN on nine mostly stiff crystals without moments, the gap's dE/d ln V was on average 1.0 eV from the measured one and its dE/dP 7 meV per GPa, though a soft crystal's error per GPa can be many times that, and those tests say nothing of a magnet's slopes."}, "notes": ["Its molecules, chains or layers are only weakly bound to one another, so the modulus, and any slope per GPa, is rough.", "The remaining notes are on the crystal's structure and ground state.", "Without a U, the gap in r²SCAN+rVV10 of a compound with moments on an open d shell can be several times too narrow.", "r²SCAN+rVV10 can choose the wrong magnetic order, or give one to a crystal that really has none."], "caution": "The crystal's structure or ground state is in some doubt; see the notes after the results.", "values": {"gap_slope_with_pressure_meV_per_GPa": 105, "gap_slope_with_log_volume_eV": -1.26, "least_direct_gap_slope_with_log_volume_eV": -1.3, "log_moment_slope_with_log_volume": null, "hydrostatic_bulk_modulus_GPa": 12.0}, "structure": {"cell": {"a": 7.355, "b": 10.702, "c": 11.292, "alpha": 116.51, "beta": 87.98, "gamma": 108.43}, "sites": [["Cu", "2i", 0.0677, 0.1561, 0.2631], ["C", "2i", 0.1245, 0.1843, 0.8789], ["C", "2i", 0.1186, 0.4079, 0.881], ["C", "2i", 0.1572, 0.4842, 0.3725], ["C", "2i", 0.183, 0.3376, 0.9418], ["C", "2i", 0.2147, 0.0408, 0.4394], ["C", "2i", 0.239, 0.6318, 0.4661], ["C", "2i", 0.229, 0.815, 0.903], ["C", "2i", 0.2523, 0.4065, 0.5145], ["C", "2i", 0.2547, 0.2751, 0.52], ["C", "2i", 0.3156, 0.4218, 0.0576], ["C", "2i", 0.3303, 0.6655, 0.5873], ["C", "2i", 0.3139, 0.1118, 0.5652], ["C", "2i", 0.3357, 0.5514, 0.6133], ["C", "2i", 0.39, 0.8188, 0.967], ["C", "2i", 0.3852, 0.8136, 0.0892], ["C", "2i", 0.4403, 0.1662, 0.0924], ["N", "2i", 0.0775, 0.0558, 0.8206], ["N", "2i", 0.0663, 0.464, 0.8281], ["N", "2i", 0.1001, 0.811, 0.8435], ["N", "2i", 0.1649, 0.3745, 0.3961], ["N", "2i", 0.1791, 0.1439, 0.4129], ["N", "2i", 0.3021, 0.1536, 0.1452], ["N", "2i", 0.3362, 0.2588, 0.6145], ["N", "2i", 0.384, 0.8109, 0.1909], ["N", "2i", 0.4274, 0.4927, 0.1527], ["H", "2i", 0.0838, 0.454, 0.2775], ["H", "2i", 0.1711, 0.9253, 0.3676], ["H", "2i", 0.2316, 0.717, 0.4412], ["H", "2i", 0.3709, 0.0728, 0.6235], ["H", "2i", 0.3985, 0.7801, 0.6608], ["H", "2i", 0.4048, 0.5721, 0.7064], ["H", "2i", 0.4146, 0.344, 0.7038]], "relaxed_in": "r²SCAN+rVV10", "starting_structure": "a measured one from the Crystallography Open Database"}, "ground_state": {"method": "r²SCAN+rVV10", "program": "dft", "energy_above_hull_meV_per_atom": 340, "band_gap_eV": 1.01, "magnetic_order": "ferromagnetic", "kind_of_order_is_decided_in_this_method": false}, "notes_on_the_results": {"notes": ["With 2% less and more volume (steps of 0.02 in ln V), and the shape and atoms relaxed, in the same magnetic order, the pressure changes by +0.26 and −0.22 GPa, which is a bulk modulus of 12.0 GPa. Each 1% of volume changes a by 0.30%, b by 0.60% and c by 0.17%, and the angles too.", "The r²SCAN+rVV10 gap changes by +26 meV when squeezed and by −24 meV when stretched, so dE/d ln V is −1.26 eV and dE/dP is 105.0 meV per GPa.", "The least direct gap changes by +27 meV when squeezed and by −25 meV when stretched, so its dE/d ln V is −1.30 eV and its dE/dP is 108.1 meV per GPa.", "The moments are too weak for a slope, at 0.037 μB per atom. From the squeezed cell to the stretched one, the integral of the spin density's size is 0.037, 0.037 and 0.037 μB per atom.", "The remaining notes are on the crystal's structure and ground state.", "Its volume ends 7% smaller than in the measured structure from which it began. The calculation leaves out thermal and zero-point expansion.", "The magnetic order is undecided, since the lowest states are too close to rank with confidence."]}, "run_times": {"this_property": ["r²SCAN+rVV10 relaxation in a fixed cell, 9 runs (66 atoms, 60 k-points, spin-polarised): from 2.1 min (1 step) to 12 min (10 steps) on 16 vCPUs, summing to 55 min.", "r²SCAN+rVV10 single point with band energies, 3 runs (66 atoms, 60 k-points, bands at 66 k-points, spin-polarised): 64 s to 2.9 min each on 16 vCPUs, summing to 5.7 min.", "Together these used 16 vCPU-hours."]}}